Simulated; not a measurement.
{"formula": "SrAl2Sb2O7", "space_group": "R32", "property": "point defect", "of": {"defect": "Al on Sb's site"}, "method": {"name": "DD-RSH-CAM supercell at one k-point, with the atoms held where r²SCAN left them after a search in PBEsol, and corrected for its size", "program": "VASP 6.6.1, with our DFT code for the band gap and the permittivities, and pydefect 0.10.1 for the correction"}, "notes": ["Charges from 0 to −2 were calculated, in a supercell of 48 atoms whose images lie 9.9 Å apart. There, at one mean-value k-point, away from Γ, VASP relaxed nine defect structures with PBEsol, and then, with r²SCAN, the best at each charge that the defect held. A relaxation stops, often at its first step in the second functional, once it is predicted to gain under 4 meV more in the first or 8 meV in the second, and that gain is counted. One that runs out of steps may have up to 50 meV left. The size correction (after Kumagai and Oba) uses a static permittivity of 6.0 to 8.8 by axis.", "VASP then ran DD-RSH-CAM on three of the defect's structures and on the perfect cell, with the atoms held. Those are the states that were stable in r²SCAN or might become so, and the hybrid hasn't tested any other charge. The valence-band top is the perfect cell's highest level, moved by r²SCAN's step from its k-point to the true top, and the gap of 5.7 eV is DD-RSH-CAM's by our DFT code. These values leave out spin–orbit coupling, which hardly changes the ground state's gap. DD-RSH-CAM's share of exact exchange falls from 100% at short range to 30% at long range, which is the inverse of the crystal's electronic permittivity, and is half way between at 0.4 Å.", "Only the nearest neighbours are listed, so longer bonds may be left out.", "In our tests on nine oxides of Zn, Cd or main-group metals, DD-RSH-CAM's gap was always wider than the measured one, by 0.7 eV on average. So this gap may be too wide, and levels may lie nearer one edge or both than is given.", "The remaining notes are on the crystal's structure and ground state.", "The gap in r²SCAN is typically 20 to 30% too narrow, by our tests."], "caution": "Some of these results are doubtful; see the notes after them.", "values": {"host_band_gap_eV": 5.68, "stable_charges": null, "transition_levels": [{"charges": "0/-2", "above_valence_band_eV": null, "below_conduction_band_eV": null}]}, "structure": {"cell": {"a": 5.36, "c": 23.355}, "sites": [["Sr", "3a", 0, 0, 0], ["Al", "6c", 0, 0, 0.4263], ["Sb", "6c", 0, 0, 0.2214], ["O", "3b", 0, 0, 0.5], ["O", "18f", -0.0002, 0.613, 0.0672]], "relaxed_in": "r²SCAN", "starting_structure": "a calculated one, made by putting other elements into a structure from the Materials Project or the Crystallography Open Database and relaxing it with the learned potential PET-OMat"}, "ground_state": {"method": "r²SCAN", "program": "our DFT code", "energy_above_hull_meV_per_atom": 25, "magnetic_order": "none"}, "notes_on_the_results": {"notes": ["The study in r²SCAN has these doubts. At a charge of −1, but for the move of the conduction-band bottom to HSE06's, electrons are bound hardly more deeply than in the perfect crystal, if at all, and may lie on the host. So that charge isn't counted. Whether a charge more negative than 0 is stable isn't known, since that turns on an energy that this method can't give. The hybrid ran only on its structures, so a level beside a charge of −1 isn't settled here either.", "As the Fermi level rises through the gap, the defect's charge seems to go from 0 to −2. (0/−2) isn't settled, and came out 5.55 eV above the valence-band top and 0.13 eV below the conduction-band bottom. It takes more than one electron at once, but there the charge −1 lies 0.03 eV higher, so near that a negative U isn't shown. No positive state was found to be stable in the gap.", "Counting from the valence-band top, the study from r²SCAN's energies, in HSE06's gap of 4.4 eV, has (0/−1) at 4.15 eV; (−1/−2) at 4.18 eV. That puts (0/−1) 0.23 eV and (−1/−2) 0.20 eV below HSE06's conduction-band bottom. Not all of that study's levels are settled.", "At a charge of −2, it has 3 O at 1.69 Å, where Sb had 3 O at 1.96 Å, and lies 1.2 Å off the site. At a charge of 0, it has 3 O at 1.69 Å, where Sb had 3 O at 1.96 Å, and lies 1.1 Å off the site.", "At a charge of −2, DD-RSH-CAM leaves a force of 1.0 eV/Å, net of any in the perfect cell, on an atom, so that state might gain up to some tenths of an eV by relaxing.", "No run was made at a positive charge, since the search stops where PBEsol shows no level of the defect's own for more holes, so such a state isn't ruled out. That near the conduction-band bottom, and at so high a charge, (0/−2) may not lie in the gap at all, given the error of the correction for the cell's size. Not every starting structure settled in the search for a distortion that traps a hole at a charge of −2, so a lower state at a charge of −1 may have been missed."], "on_the_method": {"known_error": "This sort of defect wasn't checked systematically, but donors' levels deeper than 0.1 eV were 0.4 eV from measured ones on average, and anion vacancies' 0.2 eV."}}, "run_times": {"this_property": ["Our DFT code, r²SCAN DFPT permittivity and Born charges with their ground state (12 atoms, 49 k-points, further k-points of its own for the field's response): 13 s on 4 vCPUs (Intel Xeon 6975P-C).", "Our DFT code, RPA@r²SCAN dielectric matrix at one q-point with its ground state (12 atoms, 4 k-points, 808 empty bands, 150 eV screening cutoff): 11 s on 16 vCPUs (Intel Xeon).", "Our DFT code, DD-RSH-CAM single point (12 atoms, 36 k-points): 20 s on 16 vCPUs (AMD EPYC).", "Our DFT code, r²SCAN single point (12 atoms, 49 k-points): 4 s on 4 vCPUs (AMD EPYC).", "Our DFT code, HSE06 single point (12 atoms, 36 k-points): 21 s on 16 vCPUs (AMD EPYC).", "Our DFT code, r²SCAN single point with band energies (12 atoms, 108 k-points, bands at 4 k-points): 11 s on 4 vCPUs (AMD EPYC).", "Our DFT code, r²SCAN DFPT Γ-point phonons, permittivity and Born charges with their ground state (12 atoms, 49 k-points, further k-points of its own for the field's response): 29 s on 16 vCPUs (AMD EPYC).", "pydefect, finite-size charge corrections, 10 runs: 2 to 4 s each on 4 vCPUs, summing to 23 s.", "Its runs, timed or not, include those on the perfect crystal, and the semilocal search for the defect's structures."]}}